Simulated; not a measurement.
{"formula": "LiGaSnF6", "space_group": "P312", "property": "elastic stiffness", "method": {"name": "r²SCAN, from the stresses under strains of about 1% with the atoms relaxed, at 0 K", "program": "dft", "known_error": "In our tests of r²SCAN on semiconductors and insulators without moments, the bulk modulus was typically 6% from the measured one (167 crystals), and the shear modulus 4%, mostly too high (57)."}, "notes": ["The constants are the independent ones, in Voigt's notation, with x along a and y in the plane of a and b.", "The first three moduli are a polycrystal's, as Hill's means of Reuss's and Voigt's bounds, and they give the sound speeds and the Debye temperature. The hydrostatic bulk modulus is a single crystal's, in the limit of zero pressure. The minimum conductivity is Cahill's estimate of what vibrations alone would carry in the same solid fully disordered, at high temperature, and isn't the crystal's.", "An elastically stable crystal can still have unstable vibrations.", "The values leave out spin–orbit coupling.", "The remaining notes are on the crystal's structure and ground state.", "The gap of a halide in r²SCAN is typically 25 to 35% too narrow, by our tests."], "caution": "Some of these results are doubtful; see the notes after them.", "values": {"bulk_modulus_GPa": 65.7, "shear_modulus_GPa": 22.6, "young_modulus_GPa": 60.8, "poisson_ratio": 0.35, "elastically_stable": true, "elastic_constants_GPa": {"C11": 96.7, "C12": 49.5, "C13": 52.3, "C33": 89.8, "C44": 32.1, "C15": -15.2}, "density_g_per_cm3": 4.35, "hydrostatic_bulk_modulus_GPa": 65.7, "bulk_modulus_bounds_GPa": [65.7, 65.7], "shear_modulus_bounds_GPa": [19.0, 26.2], "universal_anisotropy_index": 1.9, "bulk_over_shear_modulus": 2.91, "young_moduli_along_x_y_z_GPa": [47.4, 47.4, 52.4], "linear_compressibilities_along_x_y_z_per_TPa": [4.9, 4.9, 5.43], "longitudinal_sound_speed_km_per_s": 4.69, "transverse_sound_speed_km_per_s": 2.28, "mean_sound_speed_km_per_s": 2.56, "debye_temperature_K": 323, "minimum_lattice_thermal_conductivity_W_per_m_K": 0.93}, "structure": {"cell": {"a": 5.148, "c": 5.148}, "sites": [["Li", "1a", 0, 0, 0], ["Ga", "1c", "1/3", "2/3", 0], ["Sn", "1f", "2/3", "1/3", 0.5], ["F", "6l", 0.043, 0.3505, 0.2082]], "relaxed_in": "r²SCAN", "starting_structure": "a calculated one from the Alexandria database"}, "ground_state": {"method": "r²SCAN", "program": "dft", "energy_above_hull_meV_per_atom": 23, "magnetic_order": "none"}, "notes_on_the_results": {"notes": ["The crystal is so anisotropic that its polycrystal's shear modulus, and what follows from that, is only a rough guide."]}, "run_times": {"this_property": ["r²SCAN relaxation in a fixed cell for the elastic constants, 4 runs (9 atoms, 6×6×6 k-mesh): from 7 s (6 steps) to 22 s (5 steps) on 16 vCPUs, summing to 55 s.", "r²SCAN relaxation in a fixed cell for the elastic constants (9 atoms, 6×6×6 k-mesh, 1 step): 19 s on 4 vCPUs (Intel Xeon).", "Together these used 16 vCPU-minutes."]}}